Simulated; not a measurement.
{"material": "amorphous SiO₂/largely crystalline HfO₂ with an oxide layer of 50% C and 50% Sr", "family": "dipole layers between amorphous silica and largely crystalline hafnia", "design": {"dopant": "C", "codopant": "Sr", "share": 50}, "added_cations_1e14_per_cm2": {"C": 3.63, "Sr": 3.63}, "method": "Learned potentials made this structure. NEP89 quenched the two films, and PET-MAD relaxed them, and then, with every mass set to 25 u, melted the middle of the stack at 5000 K, held it at 3200 K for 4.5 ps, cooled it to 1400 K in 9 ps and then to 100 K, and relaxed it. r²SCAN at 500 eV (PAW, Γ point, dipole correction) then relaxed it for up to 12 steps, towards 0.12 eV/Å. Atoms tagged 0 stayed where the potentials put them, and those tagged 2 moved as one body. The undoped stacks' and crystalline oxides' values were calculated beforehand in the DFT code, with the same PAW files. A threshold shift is the vacuum step of a blank, which is the same stack with a layer of HfO₂, less this stack's. In trials with C alone, no chain of bonds joined the silica to the hafnia in 12 of 16 cells. The shift of such a cell is that of two separate faces with the oxide between them, and not of a bonded gate stack. About half of the carbon was free CO₂.", "check_against_measurements": "This method missed its check: for six elements, differences between mean shifts were 0.32 V off, where 0.25 was allowed and predicting no change gives 0.44. That supports a large change's direction, and not its size. The other quantities are unchecked. No measured shift was compared for C. Measured with Sr alone, in other stacks: the most negative of five caps of unknown dose (Kirsch et al., Applied Physics Letters, 2008), whose shifts were 0.25 to 0.6 V in size (Sivasubramani et al., VLSI Symposium 2007).", "limits": "There is no silicon channel, gate metal or fixed charge, and the layer was put at the interface by hand. The potentials have no explicit long-range electrostatics. PET-MAD's energies favour large dipoles more than r²SCAN's do, so it probably exaggerates differences between layers. The slab's free faces can set its gap. The melt's height is fixed by an assumed volume for each oxide, which the added thickness mostly repeats.", "note": "This is one small glass. Its step scatters from glass to glass by 0.6 to 1.2 V, depending on the layer, so only the mean of many is a prediction. A state's shares are as the DFT code divides it among the atoms, and another division would give other shares.", "zero_of_the_shifts": "The blank only adds HfO₂ to HfO₂, which should shift nothing, yet its vacuum step lies 0.26 ± 0.05 V from that of the stack with no layer, for an unknown cause. So the zero of these shifts is unsure by about that much, and those from the blank were mostly more negative than the measured ones.", "threshold_shift_of_all_cells_V": {"mean": -0.908, "standard_error": 0.102, "cells": 125, "mean_from_the_stack_with_no_layer": -0.639}, "r2SCAN": {"vacuum_step_hafnia_less_silica_eV": -0.224, "slab_gap_eV": 3.933, "highest_filled_state_shares": {"O": 0.95, "Si": 0.0, "Hf": 0.04, "C": 0.0, "Sr": 0.01}, "lowest_empty_state_shares": {"O": 0.5, "Si": 0.01, "Hf": 0.45, "C": 0.01, "Sr": 0.04}, "threshold_shift_V": -1.634, "largest_force_left_eV_per_angstrom": 0.1, "dopants": {"C": {"effective_coordination_number": 2.65, "oxygen_bond_angstrom": 1.249, "share_of_its_oxygens_on_Si": 0.18, "share_of_its_oxygens_on_Hf": 0.55}, "Sr": {"effective_coordination_number": 5.57, "oxygen_bond_angstrom": 2.574, "share_of_its_oxygens_on_Si": 0.14, "share_of_its_oxygens_on_Hf": 0.86}}, "Si_O_Si_bridges": 46, "oxygens_on_one_Si": 4, "O_O_bonds": 0}, "structure_from_the_learned_potentials": {"cell_angstrom": [10.5, 10.5, 30.0], "elements": "O O Si O Si O O O O O Si Si O O O O O O O Si O O Si O O O O O Si O O O O Si O Si O Si O O Si O O O Si O O O Si O Si Si Si Si Si O O O O O O O O O Si Si Si Si O Si O Si Hf O O O Hf Hf O O O O O O Hf Hf O O O O O O O O O O O O O O O Hf Hf O O Hf Hf O O Hf Hf O O O Hf O O Hf Hf Hf O Hf O O O O O Hf O O Hf Hf O Hf O O O O Hf Hf O O Hf Hf O O C Sr O O O C O O O C O O O C O Sr Sr Sr", "tags": "00010011011110000011101100110101000001010110010010111111110011111000000011221221212122212111122122222211211112222122112211212112221121111212111211111111111111111111", "positions_angstrom": [[3.497, 2.172, 6.371], [4.709, 10.22, 8.698], [0.591, 2.062, 8.733], [7.499, 2.589, 9.409], [2.102, 1.363, 6.381], [1.678, 7.81, 5.273], [0.675, 2.082, 10.344], [3.584, 3.83, 12.057], [9.574, 1.588, 8.389], [8.624, 0.424, 10.566], [7.052, 4.06, 9.828], [9.663, 5.15, 11.397], [5.83, 3.937, 10.862], [1.025, 2.388, 5.715], [9.637, 4.157, 6.464], [4.038, 8.484, 5.925], [7.383, 0.137, 8.34], [5.687, 0.768, 6.531], [3.632, 7.946, 12.577], [4.773, 4.858, 11.659], [10.441, 5.908, 10.191], [10.448, 8.305, 9.006], [4.647, 1.035, 9.673], [8.26, 4.686, 10.722], [1.365, 6.654, 7.653], [8.922, 6.267, 8.084], [8.403, 7.562, 10.43], [2.34, 7.789, 9.924], [2.509, 8.99, 6.031], [9.074, 9.162, 12.459], [2.26, 10.498, 5.506], [3.398, 1.444, 10.627], [4.19, 7.248, 8.302], [8.236, 1.189, 9.208], [9.948, 6.637, 5.738], [6.011, 10.142, 7.672], [7.526, 5.428, 6.044], [3.891, 7.331, 9.895], [5.747, 3.474, 6.446], [5.161, 9.558, 12.664], [4.978, 2.168, 6.985], [9.418, 6.357, 12.518], [10.429, 3.893, 12.096], [4.911, 2.234, 8.628], [9.001, 5.64, 6.592], [5.348, 7.287, 14.906], [5.216, 6.1, 6.406], [1.629, 1.094, 7.929], [0.444, 2.329, 11.926], [0.963, 3.523, 8.092], [6.352, 6.531, 13.877], [9.526, 7.016, 9.377], [5.759, 0.548, 12.324], [3.385, 2.226, 12.084], [8.493, 7.679, 12.061], [4.182, 5.924, 10.599], [5.449, 5.485, 12.973], [1.873, 2.056, 12.658], [6.573, 4.87, 8.498], [2.074, 9.091, 7.584], [7.287, 0.627, 12.868], [5.857, 0.801, 10.732], [9.872, 1.301, 12.609], [4.643, 1.579, 12.927], [8.724, 0.232, 12.153], [6.244, 4.941, 6.891], [4.938, 7.596, 6.933], [1.471, 7.997, 8.579], [6.199, 8.6, 7.206], [1.042, 6.544, 6.054], [1.518, 5.007, 5.771], [0.704, 3.779, 6.49], [9.787, 10.123, 20.45], [4.317, 0.278, 21.132], [6.306, 6.562, 22.912], [9.806, 4.039, 22.722], [6.12, 4.131, 20.565], [8.056, 5.446, 23.204], [8.051, 9.326, 24.658], [2.67, 2.432, 18.475], [6.306, 4.037, 22.72], [3.98, 0.909, 16.421], [2.805, 6.561, 22.913], [4.979, 8.716, 19.874], [4.555, 5.447, 23.204], [1.054, 0.199, 23.19], [8.059, 6.887, 24.724], [9.79, 1.398, 19.68], [9.805, 1.318, 22.904], [4.751, 2.576, 20.433], [6.861, 6.931, 18.821], [7.19, 2.596, 15.504], [4.766, 5.587, 21.135], [4.553, 9.326, 24.662], [4.555, 6.886, 24.727], [1.264, 10.448, 21.068], [6.302, 9.29, 22.708], [4.554, 4.073, 24.673], [9.806, 6.564, 22.902], [4.553, 1.631, 24.719], [9.806, 9.293, 22.706], [6.306, 8.036, 24.294], [3.659, 6.247, 15.872], [5.085, 4.908, 16.022], [2.805, 9.287, 22.708], [6.564, 6.225, 16.732], [9.695, 3.102, 20.646], [1.246, 2.902, 20.823], [2.829, 7.215, 19.829], [1.054, 5.447, 23.203], [9.806, 8.034, 24.289], [1.056, 4.073, 24.675], [1.055, 1.63, 24.721], [9.275, 3.491, 15.055], [2.805, 8.036, 24.295], [2.804, 1.314, 22.902], [2.269, 9.28, 16.206], [6.243, 0.931, 20.364], [9.805, 2.78, 24.302], [6.305, 2.779, 24.3], [6.199, 0.798, 18.495], [2.804, 1.73, 20.38], [8.054, 4.072, 24.676], [7.95, 5.218, 20.892], [2.803, 4.037, 22.719], [9.092, 0.281, 16.354], [0.264, 10.305, 17.703], [4.553, 0.198, 23.188], [1.05, 6.886, 24.724], [6.305, 1.314, 22.906], [9.318, 8.651, 17.26], [2.318, 0.775, 17.297], [8.055, 1.631, 24.722], [3.126, 9.072, 20.515], [2.802, 10.415, 19.052], [7.531, 8.167, 16.621], [9.915, 6.777, 17.58], [1.054, 9.325, 24.661], [8.643, 5.976, 18.999], [8.055, 0.2, 23.189], [7.91, 4.949, 17.497], [7.951, 0.022, 21.113], [4.88, 6.771, 19.466], [2.805, 2.78, 24.298], [7.06, 7.501, 12.755], [0.235, 8.465, 15.636], [10.244, 0.583, 16.758], [10.424, 5.839, 15.411], [0.523, 1.49, 16.31], [5.387, 4.784, 18.805], [9.29, 8.631, 19.278], [8.229, 3.057, 15.296], [2.127, 5.261, 16.543], [4.796, 8.474, 10.731], [10.076, 4.53, 19.382], [1.541, 8.431, 15.614], [2.065, 7.453, 14.956], [4.536, 7.123, 17.418], [7.482, 5.889, 14.849], [4.465, 8.616, 12.031], [7.497, 2.6, 20.49], [5.424, 9.526, 17.101], [1.899, 4.846, 18.883], [5.161, 2.811, 17.324]]}, "structure_after_r2SCAN": {"cell_angstrom": [10.5, 10.5, 30.0], "elements": "O O Si O Si O O O O O Si Si O O O O O O O Si O O Si O O O O O Si O O O O Si O Si O Si O O Si O O O Si O O O Si O Si Si Si Si Si O O O O O O O O O Si Si Si Si O Si O Si Hf O O O Hf Hf O O O O O O Hf Hf O O O O O O O O O O O O O O O Hf Hf O O Hf Hf O O Hf Hf O O O Hf O O Hf Hf Hf O Hf O O O O O Hf O O Hf Hf O Hf O O O O Hf Hf O O Hf Hf O O C Sr O O O C O O O C O O O C O Sr Sr Sr", "tags": "00010011011110000011101100110101000001010110010010111111110011111000000011221221212122212111122122222211211112222122112211212112221121111212111211111111111111111111", "positions_angstrom": [[3.497, 2.172, 6.371], [4.709, 10.22, 8.698], [0.591, 2.062, 8.733], [7.494, 2.584, 9.388], [2.102, 1.363, 6.381], [1.678, 7.81, 5.273], [0.664, 2.091, 10.342], [3.475, 3.761, 11.932], [9.574, 1.588, 8.389], [8.592, 0.415, 10.564], [7.024, 4.039, 9.823], [9.617, 5.128, 11.402], [5.766, 3.888, 10.801], [1.025, 2.388, 5.715], [9.637, 4.157, 6.464], [4.038, 8.484, 5.925], [7.383, 0.137, 8.34], [5.687, 0.768, 6.531], [3.52, 8.04, 12.529], [4.656, 4.791, 11.54], [10.405, 5.893, 10.204], [10.448, 8.305, 9.006], [4.631, 1.031, 9.665], [8.213, 4.664, 10.73], [1.365, 6.654, 7.653], [8.922, 6.267, 8.084], [8.373, 7.546, 10.43], [2.335, 7.82, 9.92], [2.509, 8.99, 6.031], [8.978, 9.135, 12.454], [2.26, 10.498, 5.506], [3.352, 1.37, 10.597], [4.19, 7.248, 8.302], [8.236, 1.189, 9.208], [9.948, 6.637, 5.738], [6.011, 10.142, 7.672], [7.526, 5.428, 6.044], [3.863, 7.306, 9.883], [5.747, 3.474, 6.446], [5.163, 9.542, 12.622], [4.978, 2.168, 6.985], [9.342, 6.318, 12.522], [10.379, 3.864, 12.1], [4.911, 2.234, 8.628], [9.001, 5.64, 6.592], [5.15, 7.165, 14.798], [5.216, 6.1, 6.406], [1.629, 1.094, 7.929], [0.401, 2.299, 11.928], [0.963, 3.523, 8.092], [6.191, 6.432, 13.8], [9.514, 7.018, 9.388], [5.728, 0.547, 12.308], [3.317, 2.162, 12.049], [8.417, 7.644, 12.072], [4.05, 5.845, 10.485], [5.275, 5.488, 12.819], [1.824, 1.997, 12.659], [6.573, 4.87, 8.498], [2.074, 9.091, 7.584], [7.248, 0.64, 12.863], [5.837, 0.813, 10.723], [9.842, 1.26, 12.59], [4.589, 1.558, 12.894], [8.679, 0.21, 12.154], [6.244, 4.941, 6.891], [4.938, 7.596, 6.933], [1.471, 7.997, 8.579], [6.199, 8.6, 7.206], [1.042, 6.544, 6.054], [1.518, 5.007, 5.771], [0.704, 3.779, 6.49], [9.319, 9.91, 20.098], [3.831, 0.108, 20.761], [5.82, 6.345, 22.545], [9.32, 3.822, 22.355], [5.718, 3.926, 20.199], [7.57, 5.23, 22.837], [7.566, 9.109, 24.291], [2.213, 2.172, 18.063], [5.82, 3.821, 22.353], [3.595, 0.625, 16.048], [2.319, 6.345, 22.547], [4.532, 8.493, 19.672], [4.069, 5.231, 22.837], [0.568, -0.018, 22.823], [7.573, 6.67, 24.357], [9.314, 1.179, 19.323], [9.319, 1.102, 22.537], [4.325, 2.385, 19.937], [6.455, 6.784, 18.612], [6.716, 2.282, 15.418], [4.26, 5.298, 20.737], [4.067, 9.11, 24.295], [4.069, 6.669, 24.36], [0.794, 10.224, 20.696], [5.817, 9.073, 22.342], [4.068, 3.856, 24.306], [9.32, 6.348, 22.535], [4.067, 1.414, 24.352], [9.32, 9.076, 22.34], [5.82, 7.82, 23.928], [3.304, 5.997, 15.597], [4.735, 4.67, 15.705], [2.319, 9.071, 22.341], [6.204, 5.911, 16.631], [9.249, 2.879, 20.334], [0.792, 2.639, 20.442], [2.373, 7.022, 19.494], [0.568, 5.23, 22.836], [9.32, 7.818, 23.922], [0.57, 3.856, 24.308], [0.569, 1.414, 24.354], [8.782, 3.096, 14.764], [2.319, 7.819, 23.928], [2.318, 1.097, 22.536], [1.863, 8.982, 15.811], [5.778, 0.707, 20.008], [9.319, 2.564, 23.935], [5.819, 2.563, 23.933], [5.75, 0.527, 18.147], [2.355, 1.503, 19.967], [7.568, 3.856, 24.31], [7.47, 5.063, 20.604], [2.318, 3.821, 22.352], [8.703, 0.015, 15.957], [-0.156, 10.09, 17.374], [4.068, -0.019, 22.821], [0.564, 6.669, 24.357], [5.819, 1.097, 22.539], [9.062, 8.371, 16.95], [1.925, 0.489, 16.907], [7.569, 1.414, 24.356], [2.635, 8.862, 20.185], [2.357, 10.165, 18.676], [7.292, 7.828, 16.413], [9.774, 6.582, 17.404], [0.568, 9.109, 24.294], [8.32, 5.983, 18.859], [7.569, -0.016, 22.822], [7.752, 4.88, 17.314], [7.479, -0.204, 20.742], [4.449, 6.598, 19.185], [2.319, 2.563, 23.931], [6.981, 7.436, 12.747], [-0.154, 8.144, 15.246], [9.842, 0.327, 16.376], [9.926, 5.464, 15.297], [0.142, 1.201, 15.896], [5.169, 4.645, 18.38], [8.874, 8.321, 19.0], [7.748, 2.699, 15.104], [1.816, 4.988, 16.283], [4.818, 8.388, 10.731], [9.679, 4.473, 19.296], [1.154, 8.11, 15.226], [1.689, 7.116, 14.606], [4.112, 6.885, 17.161], [7.238, 5.624, 14.713], [4.425, 8.622, 12.003], [7.064, 2.39, 20.157], [5.133, 9.251, 16.636], [1.44, 4.712, 18.621], [4.619, 2.576, 17.074]]}, "run_times": ["melt and quench of 2 cells with the learned potential PET-MAD, 64 runs (164 atoms): 3,120 to 6,365 s each on 4 vCPUs (AMD EPYC, Intel Xeon).", "r²SCAN relaxation, 126 runs (164 atoms): 110 to 1,113 s each on 16 vCPUs (AMD EPYC, Intel Xeon).", "HSE06 single point, 4 runs (164 atoms): 417 to 576 s each on 16 vCPUs (AMD EPYC)."]}